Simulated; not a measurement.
{"formula": "Nb2VO6", "space_group": "P4_2/mnm", "property": "band gap and magnetic moments under pressure", "method": {"name": "r²SCAN+U (U = 1 eV on V), from cells of slightly less and more volume with the shape and atoms relaxed, at 0 K", "program": "dft", "known_error": "In our tests of r²SCAN on nine mostly stiff crystals without moments, the gap's dE/d ln V was on average 1.0 eV from the measured one and its dE/dP 7 meV per GPa, though a soft crystal's error per GPa can be many times that, and those tests say nothing of a magnet's slopes."}, "notes": ["The remaining notes are on the crystal's structure and ground state.", "In our tests on oxides, the gap in r²SCAN with a U missed measured ones by 0.5 eV on average, and was about as often too wide as too narrow.", "r²SCAN+U can choose the wrong magnetic order, or give one to a crystal that really has none."], "caution": "Some of these results are doubtful; see the notes after them.", "structure": {"cell": {"a": 4.778, "c": 9.104}, "sites": [["Nb", "4e", 0, 0, 0.3302], ["V", "2a", 0, 0, 0], ["O", "4f", 0.3111, 0.3111, 0], ["O", "8j", 0.2966, 0.2966, 0.3259]], "relaxed_in": "r²SCAN+U (U = 1 eV on V)", "starting_structure": "a guess, made by putting other elements into another crystal's structure, and relaxing or resizing it with learned potentials"}, "values": {"gap_slope_with_pressure_meV_per_GPa": -5.4, "gap_slope_with_log_volume_eV": 1.06, "least_direct_gap_slope_with_log_volume_eV": 0.85, "log_moment_slope_with_log_volume": 0.41, "hydrostatic_bulk_modulus_GPa": 197}, "ground_state": {"method": "r²SCAN+U", "program": "dft", "energy_above_hull_meV_per_atom": 0, "band_gap_eV": 0.32, "magnetic_order": "antiferromagnetic"}, "notes_on_the_results": {"notes": ["With 1% less and more volume (steps of 0.01 in ln V), and the shape and atoms relaxed, in the same magnetic order, the pressure changes by +2.02 and −1.92 GPa, which is a bulk modulus of 197 GPa. Each 1% of volume changes a by 0.37% and c by 0.26%.", "The r²SCAN+U gap changes by −10 meV when squeezed and by +11 meV when stretched, so dE/d ln V is 1.06 eV and dE/dP is −5.4 meV per GPa.", "The least direct gap changes by −8 meV when squeezed and by +9 meV when stretched, so its dE/d ln V is 0.85 eV and its dE/dP is −4.3 meV per GPa.", "The integral of the spin density's size, which is 0.32 μB per atom, changes by −0.42% when squeezed and by +0.41% when stretched, so d ln m/d ln V is 0.41.", "Its elastic constants didn't settle whether the structure is mechanically stable, and these results are for it with its symmetry kept.", "A slope of under 1 eV in the volume is within the method's error, so even its sign is unsure."]}, "run_times": {"this_property": ["r²SCAN+U relaxation in a fixed cell, 6 runs (36 atoms, 90 k-points, spin-polarised): from 35 s (1 step) to 95 s (5 steps) on 16 vCPUs (AMD EPYC), summing to 6.7 min.", "r²SCAN+U single point with band energies, 3 runs (36 atoms, 90 k-points, bands at 55 k-points, spin-polarised): 62 to 74 s each on 16 vCPUs (AMD EPYC), summing to 3.5 min.", "Together these used 2.7 vCPU-hours."]}}